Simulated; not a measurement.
{"title": "Selective deposition: Mo(CO)₆ [hexacarbonylmolybdenum] on a layer of the inhibitor SiMe₂(nBu)(NMe₂) [butyl(dimethylamino)dimethylsilane] on bare Mo(110)", "layer": {"each_molecule_binds_by": "SiMe₂(nBu)(NMe₂) → SiC₈H₂₀N* + ½ H₂", "molecules_in_the_full_cell": 3, "molecules_per_nm2": 2.0, "note": "The layer is taken as given here, whether or not it would form and last at a process's temperature."}, "notation": "A star marks what is bound to the surface, and an inhibitor's group is written as its formula in square brackets.", "series": [{"series": "Selective deposition: Mo(CO)₆ [hexacarbonylmolybdenum] on a layer of SiMe₂(nBu)(NMe₂) [butyl(dimethylamino)dimethylsilane] on each surface", "what_changes": "the surface"}, {"series": "Selective deposition: each precursor on a layer of SiMe₂(nBu)(NMe₂) [butyl(dimethylamino)dimethylsilane] on bare Mo(110)", "what_changes": "the precursor"}, {"series": "Selective deposition: Mo(CO)₆ [hexacarbonylmolybdenum] on a layer of each inhibitor on bare Mo(110)", "what_changes": "the inhibitor"}], "method": {"slab": "The slab was cut from the bulk crystal, with 4 atomic layers. The lowest 2 are held at the bulk's places. Its pattern was then repeated in a wider cell. Learned potentials proposed the layer's packing. For this record DFT relaxed all but the 44 held atoms of the slab's 178 (Mo₈₈Si₃C₂₄H₆₀N₃), in a periodic cell of 12.96 by 13.34 Å at 117° (1.54 nm²) that is 30 Å high. Those atoms and that height are the full layer's.", "dft": "Plane-wave PAW DFT, with a cutoff of 540 eV (around which the plane waves fade out), a 2×2 mesh of k-points shifted from Γ by 0.5 and 0.5 of a step, Gaussian smearing of 0.2 eV and a dipole correction. Each gas is one molecule in a box, at the same cutoff. Structures were converged on r²SCAN+rVV10's own forces, to 0.05 eV/Å, or at worst 0.1, unless a doubt says otherwise, by our optimiser, in which a learned potential only chooses the next point. Each energy is then a single point with a search for lower electronic states, magnetic ones included. The values in optB88-vdW and rev-vdW-DF2 are such single points on r²SCAN+rVV10's structures, and not those methods' own minima or saddles.", "search": "The structures were proposed by the potential PET-MAD (PET-MAD-S 1.6, learned from r²SCAN without spin), with D3(BJ) added. For binding, the whole precursor was dropped on the layer from up to 32 starts, and the lowest were briefly annealed with the layer. A reaction's own start counts as bound too, unless the potential's way in to it has a hump that would hinder it. A lower start behind such a hump is noted, or listed as a reaction if it binds by over 1.8 eV. Each search's energies count from the lowest, in DFT, of a few forms of the layer alone, among them any lower one that it had itself made. These reactions were searched, unless a note says otherwise: the sort that is fastest on the clean face and up to two others, at the roomiest places that the layer leaves, and the likeliest of a few sorts of attack on the inhibitor. For each, the precursor was lowered into the layer from up to 32 starts, held with its bonds half made, and annealed. The lowest structures were climbed to saddles, or scanned along those bonds. Where the top was low, the precursor was also drawn back out by stages, to look for a higher point on its way in. DFT then converged the best path's top and its products, but didn't follow the path between them. A saddle has a negative curvature in DFT along the reacting bonds, and may have soft unstable motions besides. Where none was reached, the top is a structure that springs held, without the springs' energy, which can lie above or below the true saddle. Where the way in has a top too, the values are for the one whose free energy at 500 K is estimated to be higher, and each rate takes whichever is higher by its own method and temperature. A second learned potential also annealed some of the best structures, and its structure is used where DFT found that clearly lower. A lower pose or path, or another reaction altogether, may exist.", "states": "All of these are r²SCAN+rVV10's, unless a key names another method. An atom's number is its place in the cell, and a bonded neighbour is any atom within about 1.3 times the sum of the covalent radii, which at a saddle can be a mere contact. Energies count from the surface before the step, with any arriving gas far away. The dipole is the whole cell's, and is positive where its positive end is on top. The room above a site is the mean distance to the inhibitors' nearest heavy atom from points 1.5, 3 and 4.5 Å above it, each counted up to 6 Å. Positions are those of the precursor and the atoms that hold it, with the vacuum along +z.", "rates": "Rates are by transition-state theory, from each named method's energies on r²SCAN+rVV10's structures, with a value for each temperature. The spread is the range of the methods' logarithms. rev-vdW-DF2 and optB88-vdW are close kin, so their agreement shows little. Gases are ideal, with their translation, rigid rotation, symmetry number and spin. Estimated vibrations come from a rule of ours, which turns a gas's rigid motions into soft vibrations and is fitted to calculated ones, so their prefactors are only typical ones. On 919 calculated states, most of them outside that fit, it misses the free energy's thermal part by 12% on average (about 13-fold in a rate at 280 °C), and by far more with bulky ligands, so it's shifted to match a like calculated state where there is one. For a bulky precursor that is bonded or reacting on an insulator's layer, that shift instead comes from fits of ours to how tightly its structure is held, made on about 4,000 calculated states. With each face left out in turn, they miss those states' thermal part by 5% on average (about threefold in a rate at 250 °C). They're less sure in the most crowded states, and at a top that is no saddle. On a conductor's layer the same fits are used, and are less sure, since they were made on insulators. They're corrected there by half of their mean miss on the clean face, for that precursor or else for others. Every site is taken to cover 0.2 nm², to match the calculated one, to ignore its neighbours and to trap each molecule that strikes it while it's empty. Desorption follows from that by detailed balance. “At once” marks a constant over kT/h, about 10¹³ s⁻¹, where this theory fails and no spread is given. A reaction's rate is how fast an unreacted site is converted for good, if that were its only reaction. A product can fall back until its by-product leaves, or until a further step uses it up, which is assumed to take a second. Only the time that a site spends unreacted is counted, so a rate can exceed that step's. A reaction with no barrier, whose product lies below the bound molecule, is taken straight from the gas, with no wait as that molecule, so its rate is an upper limit. The rate includes the wait for a molecule, so it can't exceed the collisions, and methods that all reach that limit may still differ on the barrier. Tunnelling, other conformers and a weakly bound molecule's free gliding are left out, so the spread isn't the whole error. These are single steps on an ideal face, and not rates of growth."}, "known_errors": ["This method's transition states missed our check against measurements: r²SCAN+rVV10 put 18 of 19, mostly of small molecules on silicon and metals, lower against the gas than experiments do, and was off by 0.38 eV on average (76% of their mean size, or 3.7 decades in a rate at 250 °C), and rev-vdW-DF2 by 0.30 eV (59%). A second check judged r²SCAN+rVV10's mean errors by pass marks that we fixed beforehand. Its measurements are mostly of small molecules, and its desorptions mostly of weakly bound ones, near 200 K. The 55 free-energy barriers to desorption from metals were 22% off, mostly too high, which passes, but is no better than guessing one value for all (rev-vdW-DF2 was 30% off, mostly too low, and misses). Without Au and Ag r²SCAN+rVV10's error is 32%, which would miss. The 31 on bare oxides and graphite were 18% off, which passes (rev-vdW-DF2 was 29% off, and misses). The 20 prefactors of desorption were 1.5 decades off, mostly too high, which only just passes, but is no better than guessing one value for all. The 16 free-energy barriers to a first reaction on metals were 26% off, mostly too low, which misses (rev-vdW-DF2 was 26% off, mostly too low, and misses). The 14 free-energy barriers to a layer's decomposition on metals were 51% off, mostly too high, which misses, and is no better than guessing one value for all (rev-vdW-DF2 was 50% off, and misses). The worst was four times too high, in a perfect layer that left its fragments no free site, and 3 more layers gave no value. The 10 chances that a precursor reacts at a collision were 4.2 decades off, too high in 8, which misses, and is no better than guessing one value for all (rev-vdW-DF2 was 4.0 decades off, too high in 8, and misses). About half of those references are our estimates from the dose that saturates a face, whereas the calculation is for its best site. The 12 chances that H₂ or CH₄ reacts at a collision with a metal were 1.6 decades off, too high in 12, which passes (rev-vdW-DF2 was 1.0 decades off, too high in 10, and passes). The 43 full layers' densities were 27% off, which misses. On metals the outcome was right for 42 of 43 molecules that react on heating, and 18 of 27 that leave whole, which misses. Another 5 of its slowest cases hadn't ended. No rate was checked for a precursor of Mo, Ru or Hf, on a native oxide, or for any precursor on a layer.", "The layer is one packing in a small periodic cell, on an ideal slab, and a missing molecule repeats in every cell. A real layer has a range of gaps, and boundaries and dirt, and can spread aside to make room. A co-reactant can also change it, as by hydrolysing a silane's remaining ligands. So these numbers don't say whether a real film grows. No barrier in a layer has been checked against a measurement.", "Forty cases on layers were searched again, from another seed and with twice the effort. In r²SCAN+rVV10, 76 bound states moved by 0.06 eV on average (5% of the binding), and three were lower by 0.2 to 0.9 eV. 126 reactions' tops moved by 0.15 eV (13% of their mean distance from the gas's level): 12 were lower by 0.2 to 1.3 eV, and 14 higher by 0.2 to 1.0. So the fastest rate at 250 °C moved over a hundredfold on 17 of 75 faces. Both searches share their potentials and their rules for sites, and can miss the same path.", "Outside the rates, energies are electronic ones, extrapolated to no smearing, with no zero-point, thermal or entropy terms and no spin–orbit coupling. They hold for this slab and coverage, and the slab's size wasn't varied for this case.", "These are calculated steps on ideal slabs, and no forecast of whether or where a film grows, even where the methods agree. A rule that we built on such steps called 22 of 50 published cases of selective deposition rightly (44%), where always saying “no selectivity” gets 25."], "on_the_full_layer": {"the_layer_alone": {"room_above_the_roomiest_site_Å": 2.2, "work_function_eV": 2.81, "dipole_e_Å": 1.75}, "binding": {"value": {"quantity": "adsorption energy of the whole precursor, which is negative where it binds", "eV": {"r²SCAN+rVV10": -0.53, "optB88-vdW": -0.68, "rev-vdW-DF2": -0.41}, "agreement": "The slab's 3 methods with dispersion agree on the sign, and span 0.27 eV, or 51% of r²SCAN+rVV10's value."}, "held_by": "no bond or hydrogen bond, going by distances", "shortest_distances_Å": {"its O to an inhibitor's H": 2.32}, "height_of_its_Mo_above_the_undisturbed_layer's_highest_heavy_atom_Å": 0.5, "bader_charge_of_the_bound_molecule_e": -0.1}, "reactions": [{"sort": "scission of its Mo–CO bond", "equation": "Mo(CO)₆ → Mo(CO)₅* + CO*", "outcome": "Its products didn't keep their bonds as DFT relaxed them."}], "not_searched": ["No attack on the inhibitor was searched, since none of the usual sorts suits it and this precursor."], "rates": {"celsius": [150, 250, 350], "gas_pressure_Pa": 10, "log10_collisions_with_a_site_per_second": [4.2, 4.2, 4.1], "the_whole_molecule": {"vibrations": "estimated", "entropy_of_adsorption_J_per_mol_K_at_250_C_and_1_bar": -162, "desorption": {"log10_prefactor_per_second_at_250_C": 16.4, "arrhenius_activation_energy_eV_at_250_C": {"r²SCAN+rVV10": 0.42, "optB88-vdW": 0.57}, "log10_rate_constant_per_second": {"r²SCAN+rVV10": [11.4, 12.4, 13.0], "rev-vdW-DF2": [12.9, "at once", "at once"], "optB88-vdW": [9.6, 11.0, 11.8], "spread": [3.3, null, null]}}, "log10_share_of_sites_taken_if_it_did_not_react": {"r²SCAN+rVV10": [-7.2, -8.3, -8.9], "rev-vdW-DF2": [-8.7, -9.4, -9.9], "optB88-vdW": [-5.4, -6.8, -7.7], "spread": [3.3, 2.6, 2.2]}}}, "notes_on_the_results": {"doubts": ["No reaction with lasting products was found, which doesn't show that there is none."]}}, "on_the_layer_with_one_molecule_missing": {"the_layer_alone": {"room_above_the_roomiest_site_Å": 3.3, "work_function_eV": 3.19, "dipole_e_Å": 1.43}, "binding": {"value": {"quantity": "adsorption energy of the whole precursor, which is negative where it binds", "eV": {"r²SCAN+rVV10": -0.53, "optB88-vdW": -0.64, "rev-vdW-DF2": -0.38}, "agreement": "The slab's 3 methods with dispersion agree on the sign, and span 0.26 eV, or 49% of r²SCAN+rVV10's value."}, "held_by": "bonding of its O to the face's Mo", "shortest_distances_Å": {"its O to the face's Mo": 2.28}, "height_of_its_Mo_above_the_undisturbed_layer's_highest_heavy_atom_Å": 0.7, "bader_charge_of_the_bound_molecule_e": -0.26}, "reactions": [{"sort": "scission of its Mo–CO bond", "equation": "Mo(CO)₆ → Mo(CO)₅* + CO*", "outcome": "DFT converged a saddle, which in the learned potential leads from the whole precursor to the products. On the way in between the inhibitors, the potential found no hump that lay above both its own top of the reaction and a level 1.1 eV under the gas. That top lies below the bound precursor, so no barrier from there was found.", "values": [{"quantity": "energy of the saddle, from the layer and the gas apart", "eV": {"r²SCAN+rVV10": -5.21, "optB88-vdW": -4.41, "rev-vdW-DF2": -4.59}, "agreement": "The slab's 3 methods with dispersion agree on the sign, and span 0.80 eV, or 15% of r²SCAN+rVV10's value."}, {"quantity": "that top less the same reaction's on the clean face, each from its own reactants apart, in its own cell and at its own best site, which needn't be the same one", "eV": {"r²SCAN+rVV10": 0.1, "optB88-vdW": -0.09, "rev-vdW-DF2": 0.04}, "agreement": "The slab's 3 methods with dispersion disagree on the sign, and span 0.19 eV, or 190% of r²SCAN+rVV10's value."}, {"quantity": "reaction energy with all the products on the surface, from the layer and the gas apart", "eV": {"r²SCAN+rVV10": -5.5, "optB88-vdW": -4.67, "rev-vdW-DF2": -4.86}, "agreement": "The slab's 3 methods with dispersion agree on the sign, and span 0.83 eV, or 15% of r²SCAN+rVV10's value."}], "states": [{"state": "the reaction's top", "energy_eV": -5.21, "lengths_Å": {"Mo149–C150": 2.86, "Mo149–Mo84": 2.75, "C150–Mo84": 2.43}, "height_of_its_Mo_above_the_undisturbed_layer's_highest_heavy_atom_Å": -2.4, "bonded_neighbours_Å": {"Mo84": "C158 2.25, C150 2.43, 11 Mo at 2.63 to 3.28", "Mo149": "C160 1.96, C152 2.00, C156 2.00, C154 2.26, C158 2.35, Mo84 2.75, Mo67 2.95, Mo83 3.07, Mo75 3.39", "C150": "O151 1.32, Mo75 1.99, Mo71 2.22, Mo84 2.43, Mo76 2.64"}, "bader_charges_e": {"Mo84": 0.41, "Mo149": 1.21, "C150": -0.12}, "work_function_eV": 3.78, "dipole_e_Å": 0.91}, {"state": "the products on the surface", "energy_eV": -5.5, "lengths_Å": {"Mo149–C150": 3.6, "Mo149–Mo84": 2.74, "C150–Mo84": 3.12}, "height_of_its_Mo_above_the_undisturbed_layer's_highest_heavy_atom_Å": -2.5, "bonded_neighbours_Å": {"Mo84": "C158 2.24, 11 Mo at 2.64 to 3.29", "Mo149": "C160 1.99, C156 2.00, C152 2.01, C154 2.24, C158 2.27, Mo84 2.74, Mo67 2.84, Mo83 2.89, Mo75 3.37", "C150": "O151 1.26, Mo75 1.95, Mo76 2.28, Mo71 2.30"}, "bader_charges_e": {"Mo84": 0.3, "Mo149": 1.14, "C150": 0.08}, "work_function_eV": 3.8, "dipole_e_Å": 0.89}], "positions_Å": {"the reaction's top": "Mo67 6.04 6.46 12.59; Mo71 8.09 1.62 12.63; Mo75 5.66 3.82 12.64; Mo76 5.37 1.05 12.74; Mo78 11.42 7.48 12.75; Mo79 11.05 4.77 12.59; Mo83 8.69 7.06 12.63; Mo84 8.44 4.23 12.72; Mo87 6.53 9.22 12.71; Mo149 7.48 5.48 14.97; C150 6.83 2.89 13.94; O151 6.88 1.69 14.48; C152 5.73 5.50 15.94; O153 4.75 5.54 16.55; C154 6.74 7.48 14.24; O155 6.53 8.59 14.80; C156 7.97 4.14 16.37; O157 8.20 3.47 17.28; C158 9.57 5.73 13.94; O159 10.85 5.93 14.38; C160 8.40 6.75 16.16; O161 9.00 7.46 16.84"}}, {"sort": "the reaction of a pose as DFT relaxed it", "equation": "Mo(CO)₆ → its products* (Mo–C parted)", "outcome": "A pose that the learned potential had reached from the gas, with springs keeping the precursor whole, reacted as DFT relaxed it. No barrier before that pose was searched for.", "values": [{"quantity": "reaction energy with all the products on the surface, from the layer and the gas apart", "eV": {"r²SCAN+rVV10": -5.24, "optB88-vdW": -4.44, "rev-vdW-DF2": -4.6}, "agreement": "The slab's 3 methods with dispersion agree on the sign, and span 0.80 eV, or 15% of r²SCAN+rVV10's value."}], "states": [{"state": "the products on the surface", "energy_eV": -5.24, "height_of_its_Mo_above_the_undisturbed_layer's_highest_heavy_atom_Å": -2.4, "bonded_neighbours_Å": {"Mo149": "C160 1.97, C156 1.99, C152 1.99, C154 2.33, C158 2.38, C150 2.51, Mo84 2.73, Mo67 3.00, Mo83 3.14, Mo75 3.34"}, "bader_charges_e": {"Mo149": 1.25}, "work_function_eV": 3.76, "dipole_e_Å": 0.93}]}], "not_searched": ["No further reaction was searched, since in the learned potential the precursor reacts freely with the face itself."], "rates": {"celsius": [150, 250, 350], "gas_pressure_Pa": 10, "log10_collisions_with_a_site_per_second": [4.2, 4.2, 4.1], "the_whole_molecule": {"vibrations": "estimated", "entropy_of_adsorption_J_per_mol_K_at_250_C_and_1_bar": -173, "desorption": {"log10_prefactor_per_second_at_250_C": 17.0, "arrhenius_activation_energy_eV_at_250_C": {"r²SCAN+rVV10": 0.5, "optB88-vdW": 0.62}, "log10_rate_constant_per_second": {"r²SCAN+rVV10": [11.0, 12.1, 12.9], "rev-vdW-DF2": [12.8, "at once", "at once"], "optB88-vdW": [9.6, 11.0, 12.0], "spread": [3.2, null, null]}}, "log10_share_of_sites_taken_if_it_did_not_react": {"r²SCAN+rVV10": [-6.8, -8.0, -8.8], "rev-vdW-DF2": [-8.6, -9.4, -10.0], "optB88-vdW": [-5.4, -6.9, -7.8], "spread": [3.2, 2.5, 2.2]}}, "reactions": [{"equation": "Mo(CO)₆ → Mo(CO)₅* + CO*", "vibrations": "estimated", "over_its_transition_state_from_the_bound_molecule": {"log10_rate_constant_per_second": {"r²SCAN+rVV10": ["at once", "at once", "at once"], "rev-vdW-DF2": ["at once", "at once", "at once"], "optB88-vdW": ["at once", "at once", "at once"]}}, "log10_reverse_rate_constant_per_second": {"r²SCAN+rVV10": [9.4, 10.0, 10.4], "rev-vdW-DF2": [9.6, 10.2, 10.6], "optB88-vdW": [9.8, 10.3, 10.7], "spread": [0.4, 0.3, 0.3]}, "log10_chance_that_a_colliding_molecule_reacts_before_it_leaves": {"r²SCAN+rVV10": [0.0, 0.0, 0.0], "rev-vdW-DF2": [0.0, 0.0, 0.0], "optB88-vdW": [0.0, 0.0, 0.0], "spread": [0.0, 0.0, 0.0]}, "log10_rate_per_site_per_second_if_it_were_the_only_reaction": {"r²SCAN+rVV10": [4.2, 4.2, 4.1], "rev-vdW-DF2": [4.2, 4.2, 4.1], "optB88-vdW": [4.2, 4.2, 4.1], "spread": [0.0, 0.0, 0.0]}}, {"equation": "Mo(CO)₆ → its products* (Mo–C parted)", "note": "No barrier was found on the path to its product, so its rate is an upper limit.", "vibrations": "estimated", "log10_rate_per_site_per_second_if_it_were_the_only_reaction": {"r²SCAN+rVV10": [4.2, 4.2, 4.1], "rev-vdW-DF2": [4.2, 4.2, 4.1], "optB88-vdW": [4.2, 4.2, 4.1], "spread": [0.0, 0.0, 0.0]}}]}}, "run_times": ["annealing of the layer with the learned potential PET-MAD and D3(BJ), 2 runs (148 to 178 atoms): 288 to 690 s each on 16 vCPUs (AMD EPYC, Intel Xeon).", "search for the precursor's poses on the layer with the learned potential PET-MAD and D3(BJ), 2 runs (161 to 191 atoms): 1,036 to 1,286 s each on 16 vCPUs (AMD EPYC, Intel Xeon).", "search for the precursor's reaction in the layer with the learned potential PET-MAD and D3(BJ), 2 runs (161 to 191 atoms): 4,414 to 5,384 s each on 16 vCPUs (AMD EPYC, Intel Xeon).", "r²SCAN+rVV10 relaxation of a molecule in the DFT code, with the learned potential PET-MAD choosing the steps (13 atoms): 85 s on 8 vCPUs (AMD EPYC).", "r²SCAN+rVV10 single point of a molecule in the DFT code, with a search for lower electronic states (13 atoms): 46 s on 8 vCPUs (AMD EPYC).", "r²SCAN+rVV10 relaxation, with the learned potential PET-MAD choosing the steps, 10 runs (148 to 191 atoms): 66 to 3,163 s each on 16 vCPUs (AMD EPYC, Intel Xeon).", "anneals by molecular dynamics, and relaxations with a learned potential, and not DFT, 3 runs (161 to 191 atoms): 76 to 158 s each on one shared H100.", "r²SCAN+rVV10 single point, with a search for lower electronic states, 7 runs (148 to 191 atoms): 1,227 to 5,135 s each on 16 vCPUs (AMD EPYC, Intel Xeon).", "rev-vdW-DF2 single point, with a search for lower electronic states, 7 runs (148 to 191 atoms): 587 to 3,147 s each on 16 vCPUs (AMD EPYC, Intel Xeon).", "optB88-vdW single point, with a search for lower electronic states, 7 runs (148 to 191 atoms): 493 to 1,891 s each on 16 vCPUs (AMD EPYC, Intel Xeon).", "rev-vdW-DF2 single point of a molecule in the DFT code, with a search for lower electronic states (13 atoms): 25 s on 8 vCPUs (AMD EPYC).", "optB88-vdW single point of a molecule in the DFT code, with a search for lower electronic states (13 atoms): 25 s on 8 vCPUs (AMD EPYC).", "r²SCAN+rVV10 search for a saddle in the DFT code, with the learned potential PET-MAD choosing the steps, 2 runs (161 atoms): 981 to 1,068 s each on 16 vCPUs (AMD EPYC, Intel Xeon)."]}